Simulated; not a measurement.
{"formula": "CoSbS", "space_group": "P2_13", "property": "elastic stiffness", "method": {"name": "r²SCAN, from the stresses under strains of about 1% with the atoms relaxed, at 0 K", "program": "dft", "known_error": "In our tests of r²SCAN on semiconductors and insulators without moments, the bulk modulus was typically 6% from the measured one (167 crystals), and the shear modulus 4%, mostly too high (57)."}, "notes": ["The constants are the independent ones, in Voigt's notation.", "The first three moduli are a polycrystal's, as Hill's means of Reuss's and Voigt's bounds, and they give the sound speeds and the Debye temperature. The hydrostatic bulk modulus is a single crystal's, in the limit of zero pressure. The minimum conductivity is Cahill's estimate of what vibrations alone would carry in the same solid fully disordered, at high temperature, and isn't the crystal's.", "An elastically stable crystal can still have unstable vibrations.", "The values leave out spin–orbit coupling.", "The remaining notes are on the crystal's structure and ground state.", "A real form can lie above another if it is made at high pressure or temperature. DFT can also misrank two forms, as r²SCAN puts rutile above anatase, and hcp Co above bcc."], "caution": "The crystal's structure or ground state is in some doubt; see the notes after the results.", "structure": {"cell": {"a": 5.832}, "sites": [["Co", "4a", 0.017, 0.017, 0.017], ["Sb", "4a", 0.3734, 0.3734, 0.3734], ["S", "4a", 0.6216, 0.6216, 0.6216]], "relaxed_in": "r²SCAN", "starting_structure": "a calculated one from the Materials Project"}, "values": {"bulk_modulus_GPa": 119, "shear_modulus_GPa": 93.0, "young_modulus_GPa": 221, "poisson_ratio": 0.19, "elastically_stable": true, "elastic_constants_GPa": {"C11": 269, "C12": 44.0, "C44": 81.8}, "density_g_per_cm3": 7.12, "hydrostatic_bulk_modulus_GPa": 119, "bulk_modulus_bounds_GPa": [119, 119], "shear_modulus_bounds_GPa": [91.8, 94.1], "universal_anisotropy_index": 0.12, "bulk_over_shear_modulus": 1.28, "young_moduli_along_x_y_z_GPa": [257, 257, 257], "linear_compressibilities_along_x_y_z_per_TPa": [2.8, 2.8, 2.8], "longitudinal_sound_speed_km_per_s": 5.84, "transverse_sound_speed_km_per_s": 3.61, "mean_sound_speed_km_per_s": 3.98, "debye_temperature_K": 466, "minimum_lattice_thermal_conductivity_W_per_m_K": 1.1}, "measured": ["Measured on CoSbS (orthorhombic Pbca): Debye temperature 426 K (single crystal, calorimetric, heat capacity).", "Measured: density 7.08 g/cm³ (ullmannite type, 298 K, high-pressure modification, X-ray density).", "Measured: density 7.08 g/cm³ (ullmannite type, high-pressure modification, 298 K, X-ray density).", "Measured on CoSbS (phase not stated): longitudinal speed of sound 5878 m/s (ultrasonic).", "Measured on CoSbS (phase not stated): transverse speed of sound 3542 m/s (ultrasonic)."], "ground_state": {"method": "r²SCAN", "program": "dft", "energy_above_hull_meV_per_atom": 21, "magnetic_order": "none"}, "notes_on_the_results": {"notes": ["The remaining notes are on the crystal's structure and ground state.", "The crystal lies 21 meV per atom above another structure of this formula, a measured one (COD 9004094) in space group Pbca.", "Without spin–orbit coupling, a narrow gap in r²SCAN of a compound of Sb, Te, Hg or Tl can be too wide as well as too narrow."]}, "run_times": {"this_property": ["r²SCAN relaxation in a fixed cell for the elastic constants (12 atoms, 250 k-points, 4 steps): 25 s on 16 vCPUs (AMD EPYC).", "r²SCAN relaxation in a fixed cell for the elastic constants (12 atoms, 250 k-points, 4 steps): 4 s on one H100 GPU.", "Together these used 6.7 vCPU-minutes and 4 s of an H100."]}}